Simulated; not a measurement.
{"capacitor": "A film of wurtzite Ga₀.₆₇Sc₀.₃₃N (0001), 8 cation planes thick, at the polar bulk's lattice, between N-ended TaN(111) electrodes", "model": "It's a periodic stack at 0 K, which starts as one domain with abrupt, coherent interfaces, though the search may move their outermost anions. One slab of the electrode joins the film's top to the next image's bottom, which shorts the capacitor. The cell's area is 28.4 Å², each plane has 3 of the film's cations, and the electrodes are strained onto it. The alloy is one ordered arrangement, with the same composition in every layer, and its rarer cations in zigzag chains of neighbours across the film, so its gap can differ from a random alloy's. Unless a change is named, the film starts stoichiometric, in whole bilayers. Polarisation is counted from the flat, layered form's, so it points to the metal-polar face.", "method": "Plane-wave PAW DFT in VASP 6.6.1 at 520 eV, with 5 irreducible k-points, Gaussian smearing of 0.15 eV and no spin. For each face the learned potential PET-MAD proposed structures, from a basin-hopping search of the registry and the outermost atoms' places, at one orientation of the electrode. Where it found several low ones, they were ranked by three DFT steps each, in a film of 6 cation planes whose middle was held as in the bulk. The whole stack's atoms and its third cell vector were then relaxed in r²SCAN+rVV10, with PET-MAD proposing the steps. Every other method is a single point on that structure. A barrier is the distance from the Fermi level to the film's band edge, extrapolated to its outermost cations along the straight line of the electrostatic potential at its middle's atoms, whose slope is the field. In a polar (001) fluorite that line is fitted with a tail from each face, which falls to 31% a plane, so its field is the one that the middle would have without the faces' distortions. r²SCAN+rVV10's edges are those of a crystal that repeats the film's middle, on a Γ-centred mesh and without spin–orbit coupling. Each other method's edges are those, moved by its difference from r²SCAN+rVV10 in the bulk. r²SCAN+rVV10, PBEsol, LDA and RPBE, whose gaps are too small, are each self-consistent in the whole stack. The values with HSE06's edges keep r²SCAN+rVV10's potential and Fermi level in the stack. The polarisation is the Berry phase of the crystal that repeats the middle, and the displacement field adds the electrons' response to the film's field, by PBEsol's optical permittivity. A layer's offset is null where it lacks a fifth or more of the bulk's anions. A contact is a pair within 1.2 times the sum of its covalent radii, and isn't a bond where anions lie between two metals.", "known_errors": "These ideal interfaces miss our marks against measured ones, which are rough, oxidised and full of defects. Our 52 barriers with HSE06's edges are a mean of 0.6 eV (28%) off, counting three that we couldn't calculate as wholly wrong, and their changes between electrodes 0.47 eV (94%), with 71% of signs right. In GaN the Fermi level always came out too near the valence band, by up to 1.2 eV. In our own tests, HSE06 in the whole stack differed from its edges alone by a mean of 0.15 eV, and by up to 0.7 (25%). An electrode twice as thick moved two stacks' barriers by up to 0.07 eV (3%), and Quantum ESPRESSO matched VASP's PBEsol barriers to a mean of 0.01 eV (under 1%). The barriers' changes on switching also miss our mark. Eight are a mean of 0.7 eV (130%) from measured ones, which is worse than guessing no change. SrRuO₃'s screening length on BaTiO₃ is 2.1 and 3.4 times two measured ones. An electrode twice as thick moved two stacks' changes by 0.05 eV (14 and 10%). Faces of nearly the same energy can have very different barriers, and the search can miss a lower one. Between HfO₂, Hf₀.₅Zr₀.₅O₂ and ZrO₂ on one electrode, beyond the usual shift between those films, 30% of the barriers differed by over 0.25 eV (14% of their mean), and the worst by 2.5 eV, which can reverse the change on switching. So such a difference may come from the face that was found, and not from the film or electrode.", "doubts": ["The electrode is strained by up to 6.5%."], "the_film's_bulk": {"lattice": "stress-free", "atoms_in_its_cell": 12, "that_cell's_r²SCAN+rVV10_edges_A": [5.725, 5.725, 5.174], "angles_deg": [90.0, 90.0, 120.0], "gaps_eV": {"r²SCAN+rVV10": 3.49, "PBEsol": 3.05, "LDA": 3.09, "RPBE": 3.19, "HSE06": 4.32}, "the_polar_phase's_r²SCAN+rVV10_polarisation_across_the_film_uC_per_cm2": 114.9, "its_PBEsol_optical_permittivity": 6.32}, "the_electrodes": {"crystal": "rock-salt TaN", "face": "N-ended TaN(111)", "r²SCAN+rVV10_bulk_a_b_c_A": [4.387, 4.387, 4.387], "principal_strains_to_fit_the_film_percent": [6.5, 6.5], "atomic_planes": 7, "atoms_in_its_first_plane": {"N": 3}}, "on_switching": {"about": "The downward state is the upward one inverted. Each polarity has its own lowest interfaces, so these include any change in their bonding or registry, which a real electrode may not follow. The effective screening length is ε₀ times the barrier's change over the displacement field's, and is negative where that bonding outweighs the imperfect screening.", "either_electrode": {"electron_barrier_with_the_polarisation_pointing_away_less_towards_it_eV": {"the_methods_agree_in_sign": "yes", "PBEsol_on_a_finer_k-mesh": 0.34}}}, "polarised_upwards": {"outcome": "It stays polar, with 100% of the bulk's polarisation across its middle.", "between_the_outermost_cation_planes_A": 18.06, "barriers_at_the_bottom_and_top_eV": {"HSE06's edges on r²SCAN+rVV10's line-up": {"for_electrons": [1.84, 1.52], "for_holes": [2.46, 2.77]}, "r²SCAN+rVV10": {"for_electrons": [1.51, 1.19], "for_holes": [1.95, 2.27]}, "PBEsol": {"for_electrons": [1.33, 1.01], "for_holes": [1.69, 2.01]}, "LDA": {"for_electrons": [1.4, 1.08], "for_holes": [1.67, 1.99]}, "RPBE": {"for_electrons": [1.4, 1.08], "for_holes": [1.76, 2.08]}, "PBEsol_on_a_finer_k-mesh": {"for_electrons": [1.32, 0.98], "for_holes": [1.7, 2.04]}}, "r²SCAN+rVV10_in_the_middle": {"upward_polarisation_of_its_structure_at_no_field_uC_per_cm2": 114.7, "upward_displacement_field_uC_per_cm2": 113.7, "strain_across_the_film_percent": 0.2}, "r²SCAN+rVV10_cation_planes_from_the_bottom": {"height_A": [0.0, 2.54, 5.14, 7.74, 10.33, 12.92, 15.49, 18.06], "cations'_offset_above_their_layer's_anions_A": [0.51, 0.56, 0.58, 0.58, 0.58, 0.58, 0.56, 0.57], "that_offset_in_the_bulk_A": [0.58, 0.58, 0.58, 0.58, 0.58, 0.58, 0.58, 0.58], "states_at_the_Fermi_level_per_eV_and_cation": [0.0037, 0.00036, 3.8e-05, 8.3e-06, 2e-05, 0.00024, 0.0012, 0.013], "cations'_mean_Bader_charge_e": [1.72, 1.71, 1.7, 1.7, 1.7, 1.7, 1.7, 1.72]}, "r²SCAN+rVV10_interfaces": {"bottom": {"outermost_cations_to_the_electrode's_first_plane_A": 2.93, "that_plane's_buckling_A": 0.22, "outermost_non-metals'_heights_beyond_those_cations_A": {"N": [0.08, 0.72, 0.73]}, "contacts_from_the_film_to_the_electrode": [{"pair": "N–Ta", "per_nm2": 7.0, "shortest_and_mean_A": [1.95, 1.95]}, {"pair": "Sc–N", "per_nm2": 3.5, "shortest_and_mean_A": [2.66, 2.66]}, {"pair": "Sc–Ta", "per_nm2": 7.0, "shortest_and_mean_A": [3.23, 3.23]}, {"pair": "Ga–Ta", "per_nm2": 14.1, "shortest_and_mean_A": [3.29, 3.32]}], "Bader_charge_of_the_electrode's_nearer_half_e_per_nm2": 1.56, "outermost_non-metals'_mean_Bader_charges_e": {"N": -1.64}, "search": "PET-MAD relaxed 192 structures, and DFT tried 3. In J/m² over the chosen one they had 0.00, 0.33, 0.23 in r²SCAN+rVV10, roughly, and 0.00, 0.22, 0.29 on PET-MAD."}, "top": {"outermost_cations_to_the_electrode's_first_plane_A": 2.01, "that_plane's_buckling_A": 0.05, "outermost_non-metals'_heights_beyond_those_cations_A": {"N": [-0.58, -0.57, -0.57]}, "contacts_from_the_film_to_the_electrode": [{"pair": "Ga–N", "per_nm2": 7.0, "shortest_and_mean_A": [1.96, 1.97]}, {"pair": "Sc–N", "per_nm2": 3.5, "shortest_and_mean_A": [2.1, 2.1]}, {"pair": "Ga–Ta", "per_nm2": 3.5, "shortest_and_mean_A": [3.4, 3.4]}, {"pair": "Sc–Ta", "per_nm2": 10.6, "shortest_and_mean_A": [3.47, 3.64]}], "Bader_charge_of_the_electrode's_nearer_half_e_per_nm2": -2.83, "outermost_non-metals'_mean_Bader_charges_e": {"N": -1.68}, "search": "Of 192 structures relaxed on PET-MAD, no other was distinct and low enough to try in DFT."}}, "r²SCAN+rVV10_structure": {"formula": "N36Sc8Ga16Ta9", "cell_A": [[5.725, 0.0, 0.0], [-2.862, 4.958, 0.0], [-0.9, -1.584, 29.821]], "atoms_x_y_z_A": "N 0.85 1.53 -5.36; N 3.57 0.03 -5.20; N 3.68 3.42 -5.19; Ta 1.76 0.03 -4.25; N 2.71 1.62 -3.01; N -0.13 3.36 -3.01; N 5.66 0.03 -2.79; Ta 4.64 1.70 -2.68; Ta 1.78 3.30 -2.67; N 4.62 1.83 -0.73; N 1.76 3.18 -0.72; Sc 5.68 0.02 -0.12; N 1.93 0.02 -0.08; Ga -0.05 3.32 0.06; Ga 2.81 1.68 0.06; N 0.06 3.15 1.97; N 2.92 1.84 1.97; N 5.53 0.02 2.00; Sc 1.90 0.02 2.37; Ga 4.73 1.68 2.62; Ga 1.86 3.31 2.62; N 4.67 1.76 4.56; N 1.81 3.23 4.56; N 1.96 0.02 4.57; Sc 5.66 0.02 5.12; Ga -0.04 3.31 5.15; Ga 2.82 1.68 5.15; N 0.03 3.23 7.11; N 2.89 1.76 7.11; N 5.62 0.02 7.25; Sc 1.93 0.02 7.73; Ga 4.73 1.70 7.74; Ga 1.87 3.29 7.74; N 4.67 1.77 9.70; N 1.81 3.23 9.70; N 1.95 0.02 9.86; Sc 5.63 0.02 10.31; Ga -0.03 3.29 10.34; Ga 2.84 1.71 10.34; N 0.05 3.23 12.29; N 2.91 1.79 12.29; N 5.62 0.03 12.45; Sc 1.95 0.03 12.88; Ga -0.99 1.73 12.94; Ga 1.87 3.29 12.94; N 4.66 1.81 14.88; N 1.80 3.22 14.88; N 1.98 0.03 15.01; Sc 5.64 0.03 15.39; Ga 2.84 1.72 15.53; Ga -0.02 3.30 15.54; N 5.58 0.03 17.48; N 0.04 3.23 17.49; N 2.90 1.80 17.49; Sc 1.89 0.04 18.00; Ga 4.74 1.68 18.08; Ga 1.88 3.34 18.10; N 4.75 1.64 20.04; N 1.91 3.34 20.07; N 1.86 0.01 20.10; Ta -2.77 4.84 20.96; Ta 2.99 1.67 21.13; Ta -0.05 3.21 21.17; N 3.72 3.41 22.25; N 0.86 4.93 22.25; N 0.95 1.65 22.26; Ta 4.66 1.72 23.36; Ta 1.96 0.33 23.58; Ta 1.51 3.37 23.58"}}, "notes_on_the_results": {"doubts": ["In this stack, the bottom electrode's plane 2, counted from the film, rearranged, with atoms 0.7 Å (rms) from its crystal's sites."]}, "run_times": ["r²SCAN+rVV10 relaxation of the film's bulk crystal in VASP (12 atoms): 2,626 s on 32 vCPUs (AMD EPYC).", "r²SCAN+rVV10, PBEsol, LDA, RPBE, TASK band edges of the film's bulk crystal in VASP (12 atoms): 239 s on 32 vCPUs (AMD EPYC).", "HSE06 band edges of the film's bulk crystal in VASP (12 atoms): 3,749 s on 32 vCPUs (AMD EPYC).", "r²SCAN+rVV10 Berry phases and PBEsol optical permittivity of the film's bulk crystal in VASP (12 atoms): 886 s on 32 vCPUs (AMD EPYC).", "r²SCAN+rVV10 relaxation of an electrode's bulk crystal in VASP (8 atoms): 528 s on 16 vCPUs (AMD EPYC).", "search for an interface's structure with the learned potential PET-MAD, 2 runs (45 atoms): 192 to 252 s each on 32 vCPUs (AMD EPYC, Intel Xeon).", "first relaxation of a capacitor with the learned potential PET-MAD, 4 runs (57 to 69 atoms): 19 to 21 s each on 8 vCPUs (AMD EPYC).", "r²SCAN+rVV10 relaxation of a capacitor in VASP, with steps from PET-MAD, 4 runs (57 to 69 atoms): 963 to 2,907 s each on 32 vCPUs (AMD EPYC, Intel Xeon).", "r²SCAN+rVV10 single point of a capacitor in VASP, with Bader charges by critic2 (69 atoms): 650 s on 32 vCPUs (AMD EPYC).", "PBEsol, LDA, RPBE single points of a capacitor in VASP (69 atoms): 363 s on 32 vCPUs (AMD EPYC).", "PBEsol single point of a capacitor in VASP (69 atoms): 506 s on 32 vCPUs (Intel Xeon).", "r²SCAN+rVV10 single point of a capacitor with spin in VASP (69 atoms): 1,357 s on 32 vCPUs (AMD EPYC).", "r²SCAN+rVV10 band edges and Berry phase of a crystal that repeats the film's middle in VASP (12 atoms): 105 s on 32 vCPUs (AMD EPYC)."]}